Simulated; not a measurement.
{"formula": "Ta7Ir6B8", "space_group": "P6/m", "property": "relaxed structure and formation energy", "method": {"name": "r²SCAN", "program": "dft", "known_error": "On alloys and other crystals with few anions or none in our tests, it missed measured formation enthalpies by 0.05 eV per atom and volumes by 1.5% on average. Its competing phases and elements may have used one too. Put on one zero, their energies agreed within 0.13 meV per atom in nine of ten, but about one magnetic run in fifty ended in another state."}, "notes": ["A learned potential took the relaxation's first steps, and DFT finished it. No distortion of lower symmetry was looked for, except any that an order of spins or orbitals brings, so the crystal may be unstable against one.", "The values with spin–orbit coupling rest on a further run, with no atom moved. All the others leave it out.", "The hull is built from a list of measured and predicted phases of these elements, in the same method. Most of those were relaxed by a learned potential and then loosely by DFT, which in a few left the potential's cell as it was.", "In our tests the cohesive energies of 22 transition metals missed by 0.4 eV per atom on average, and a compound carries its elements' errors in proportion.", "The states at the Fermi level are averaged over about 0.1 eV.", "A label such as Ta1 counts that element's sites, in the structure's order.", "The formation energy is relative to bcc Ta, fcc Ir and α-rhombohedral B.", "Our list of phases has no other structure of this formula, so none was compared."], "values": {"formation_energy_eV_per_atom": -0.707, "energy_above_hull_meV_per_atom": 68, "cohesive_energy_eV_per_atom": 7.75, "band_gap_eV": 0.0, "states_at_fermi_level_per_eV_per_atom": 0.34, "unenhanced_sommerfeld_coefficient_mJ_per_K2_per_mol_of_atoms": 0.79, "density_g_per_cm3": 16.67, "volume_Å3_per_atom": 11.89, "magnetic_order": "none", "formation_energy_with_spin_orbit_eV_per_atom": -0.703, "band_gap_with_spin_orbit_eV": 0.0, "states_at_fermi_level_with_spin_orbit_per_eV_per_atom": 0.34, "dimensions_of_bonding": 3, "is_polar": false, "nearest_neighbours_Å": {"B–B": 1.85, "Ir–B": 2.29, "Ta–B": 2.39}, "neighbours": {"Ta1": "12 B at 2.51 Å and 8 Ta (6 at 3.02 and 2 at 3.38 Å)", "Ta2": "5 B (2 at 2.39, 2 at 2.40 and 1 at 2.61 Å), 6 Ir (2 at 2.75, 2 at 2.79 and 2 at 2.87 Å) and 6 Ta (3 at 3.02, 2 at 3.38 and 1 at 3.57 Å)", "Ir": "3 B (2 at 2.29 and 1 at 2.36 Å), 3 Ir (2 at 2.68 and 1 at 2.73 Å) and 6 Ta (2 at 2.75, 2 at 2.79 and 2 at 2.87 Å)", "B1": "6 Ir at 2.29 Å and 3 Ta at 2.61 Å", "B2": "2 B at 1.85 Å (120° apart), 1 Ir at 2.36 Å and 6 Ta (2 at 2.39, 2 at 2.40 and 2 at 2.51 Å)"}, "lowest_mixture_of_other_formulas": [{"formula": "Ta3B4", "space_group": "Immm", "share_of_atoms": 0.417, "formation_energy_eV_per_atom": -0.827, "structure_is_from": "the Materials Project"}, {"formula": "TaIr3", "space_group": "Pm-3m", "share_of_atoms": 0.381, "formation_energy_eV_per_atom": -0.751, "structure_is_from": "the Materials Project"}, {"formula": "Ta5B12", "space_group": "R-3m", "share_of_atoms": 0.202, "formation_energy_eV_per_atom": -0.711, "structure_is_from": "our own calculations"}], "energy_above_that_mixture_meV_per_atom": 68}, "structure": {"cell": {"a": 9.228, "c": 3.384}, "sites": [["Ta", "1a", 0, 0, 0], ["Ta", "6j", 0.0818, 0.3607, 0], ["Ir", "6k", 0.1542, 0.6407, 0.5], ["B", "2c", "1/3", "2/3", 0], ["B", "6k", 0.0683, 0.8428, 0.5]], "relaxed_in": "r²SCAN", "before_relaxation": {"source": "a calculated one from the Materials Cloud three-dimensional crystals database, as copied in the data set Massive Atomic Diversity", "space_group": "P6/m", "cell": {"a": 9.206, "c": 3.361}, "sites": [["Ta", "1a", 0, 0, 0], ["Ta", "6j", 0.0823, 0.3608, 0], ["Ir", "6k", 0.1538, 0.64, 0.5], ["B", "2c", "1/3", "2/3", 0], ["B", "6k", 0.0681, 0.8428, 0.5]]}}, "notes_on_the_results": {"notes": ["No lower state came from starting with parallel or opposed spins."]}, "run_times": {"relaxation_and_ground_state": ["The learned potential PET-MAD, first guess at the structure, which DFT may not use (21 atoms): 11 s on 4 vCPUs (Intel Xeon).", "r²SCAN single point, 3 runs (21 atoms): from 10 s (176 k-points, light settings) to 18 s (63 k-points, spin-polarised) on 4 vCPUs (AMD EPYC), summing to 44 s.", "r²SCAN single point, 9 runs: from 8 s to 25 s (both of those: 21 atoms, 176 k-points, spin-polarised, light settings) on 16 vCPUs (AMD EPYC), summing to 2.2 min.", "r²SCAN relaxation (21 atoms, 176 k-points, 6 steps): 13 s on 16 vCPUs (AMD EPYC).", "r²SCAN single point with band energies (21 atoms, 300 k-points, bands at 122 k-points): 15 s on 16 vCPUs (AMD EPYC).", "r²SCAN single point with density of states (21 atoms, 144 k-points, 1,152-point k-mesh for the density of states): 12 s on 16 vCPUs (AMD EPYC).", "r²SCAN+SOC single point with density of states (21 atoms, 144 k-points, 1,152-point k-mesh for the density of states): 51 s on 16 vCPUs (AMD EPYC).", "Together these used 63 vCPU-minutes."]}}